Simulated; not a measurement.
{"formula": "AlSbO4", "space_group": "Pnc2", "property": "band gap", "method": {"name": "HSE06, without phonons or spin–orbit coupling, but for the values that name the coupling", "program": "dft", "known_error": "In our tests on 31 oxides and halides of Zn, Cd, Ga, In, Ge, Sn or Sb, HSE06's gap was nearly always narrower than the measured one, by 0.55 eV on average."}, "notes": ["HSE06's band edges were sought on its k-mesh, at points where the ground state's bands lie at or near their edges, and where its own levels pointed to a narrower gap. So a place that symmetry doesn't fix is usually taken from those bands, and is only rough.", "The change that spin–orbit coupling makes to the gap is from HSE06 made self-consistent with it.", "Coordinates of k are in the reciprocal axes of the conventional cell."], "structure": {"cell": {"a": 4.881, "b": 4.489, "c": 5.518}, "sites": [["Al", "2a", 0, 0, 0], ["Sb", "2b", 0.5, 0, 0.3214], ["O", "4c", 0.1667, 0.2341, 0.2735], ["O", "4c", 0.3201, 0.7258, 0.5472]], "relaxed_in": "r²SCAN", "starting_structure": "a calculated one from the Alexandria database"}, "values": {"band_gap_eV": 3.97, "gap_type": "indirect", "valence_top_at": "near k = (0, 0.33, 0)", "conduction_bottom_at": "Γ", "least_direct_gap_eV": 4.05, "least_direct_gap_at": "Γ", "band_gap_with_spin_orbit_eV": 3.98, "least_direct_gap_with_spin_orbit_eV": 4.06}, "ground_state": {"method": "r²SCAN", "program": "dft", "energy_above_hull_meV_per_atom": 34, "band_gap_eV": 2.86, "band_gap_with_spin_orbit_eV": 2.87, "magnetic_order": "none"}, "notes_on_the_results": {"notes": ["The remaining notes are on the crystal's structure and ground state.", "The crystal lies 34 meV per atom above another structure of this formula, one from OQMD in space group I4_1md."]}, "run_times": {"this_property": ["HSE06 single point with band energies, 2 runs (12 atoms): 8 s (36 k-points, bands at 1 k-point) and 16 s (90 k-points, bands at 7 k-points) on 16 vCPUs (AMD EPYC).", "HSE06+SOC single point with band energies (12 atoms, 36 k-points, bands at 1 k-point): 36 s on 16 vCPUs (AMD EPYC).", "Together these used 16 vCPU-minutes."]}}